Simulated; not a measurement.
{"formula": "Cu2WSe4", "space_group": "P-42m", "property": "Pockels effect", "method": {"name": "r²SCAN perturbation theory for χ⁽²⁾, the Raman tensors and the Born charges, and r²SCAN+rVV10 finite displacements for the vibrations at Γ, in a clamped cell at 0 K and at low optical frequency", "program": "The DFT code, with our own scripts for combining those by Veithen, Gonze and Ghosez's formula", "known_error": "In our tests on three crystals whose gaps in r²SCAN are under 1.5 eV, CdSe's r was 0.9 times the measured one, GaAs's 1.4 times, and CuCl's had the wrong sign."}, "notes": ["r is in Voigt's notation, with x, y and z along a, b and c. Symmetry gives the entries that aren't listed, and all change sign in the inverted crystal.", "Each largest value is over all polarisations of the light and directions of the field. The field's sense, which isn't given, is the one that makes r positive, and its parts' signs follow that.", "A field E changes the refractive index n by −n³rE/2.", "Copper's filled 3d levels lie too high in r²SCAN, which often makes the gap far too narrow, so the electrons' response may be several times too large.", "The values leave out spin–orbit coupling.", "The remaining notes are on the crystal's structure and ground state.", "r²SCAN+rVV10 puts Cu's and Ag's filled d levels too high, so such a compound's gap is typically 0.6 to 1.1 eV too narrow, and can close."], "caution": "The crystal's structure or ground state is in some doubt; see the notes after the results.", "structure": {"cell": {"a": 5.511, "c": 5.514}, "sites": [["Cu", "2e", 0.5, 0, 0], ["W", "1a", 0, 0, 0], ["Se", "4n", 0.2433, 0.2433, 0.2559]], "relaxed_in": "r²SCAN+rVV10", "starting_structure": "a calculated one from the Alexandria database"}, "values": {"largest_r_pm_per_V": 1.56, "largest_n3r_pm_per_V": 24.8, "largest_n3r_over_the_permittivity_along_the_field_pm_per_V": 3.41, "of_the_largest_r": {"light_polarised": "at θ = 47° from z and φ = 45° from x", "field": "at θ = 76° from z and φ = 45° from x", "electrons_part_pm_per_V": 1.61, "ions_part_pm_per_V": -0.05, "clamped_permittivity_along_the_field": 7.57, "vibrations_that_give_most": [{"frequency_cm-1": 76, "part_pm_per_V": 0.23, "kinetic_energy": "66% on Se and 32% on Cu"}, {"frequency_cm-1": 146, "part_pm_per_V": -0.16, "kinetic_energy": "57% on Se, 30% on W and 13% on Cu"}, {"frequency_cm-1": 304, "part_pm_per_V": -0.07, "kinetic_energy": "56% on Se and 36% on W"}]}, "of_the_largest_n3r_over_the_permittivity": {"light_polarised": "at θ = 58° from z and φ = 45° from x", "field": "at θ = 54° from z and φ = 45° from x", "refractive_index": 2.567, "r_pm_per_V": 1.41, "electrons_part_pm_per_V": 1.56, "ions_part_pm_per_V": -0.15, "clamped_permittivity_along_the_field": 6.98, "vibrations_that_give_most": [{"frequency_cm-1": 76, "part_pm_per_V": 0.17, "kinetic_energy": "66% on Se and 32% on Cu"}, {"frequency_cm-1": 88, "part_pm_per_V": -0.17, "kinetic_energy": "61% on Se and 30% on W"}]}, "r_pm_per_V": {"r41": -1.51, "r63": -0.73}, "electrons_parts_pm_per_V": {"r41": -1.51, "r63": -1.09}, "ions_parts_pm_per_V": {"r41": 0.0, "r63": 0.36}, "refractive_indices_for_light_polarised": {"across c": 2.706, "along c": 2.295}}, "ground_state": {"method": "r²SCAN+rVV10", "program": "dft", "energy_above_hull_meV_per_atom": 14, "magnetic_order": "none"}, "notes_on_the_results": {"notes": ["The electrons' response keeps r²SCAN's own gap, which is about 1.1 eV on its k-mesh, though a mesh can miss the band edges. The cell is clamped, as above its acoustic resonances, so the part that a piezoelectric strain adds is left out.", "The product n³r is largest for about the same light and field as r.", "The remaining notes are on the crystal's structure and ground state.", "Another structure of this formula, one from the Materials Project in space group I-42m, lies 8 meV per atom below the crystal."]}, "run_times": {"this_property": ["r²SCAN DFPT Raman tensors and χ⁽²⁾ with their ground state (7 atoms, 4×4×4 k-mesh, 6×6×6 k-mesh for the density and further k-points of its own for the field's response): 80 s on 16 vCPUs (AMD EPYC).", "r²SCAN+rVV10 finite-difference Γ-point phonons with their ground state (7 atoms, 5×5×5 k-mesh): 28 s on 16 vCPUs (AMD EPYC).", "r²SCAN DFPT permittivity and Born charges with their ground state (7 atoms, 5×5×5 k-mesh, further k-points of its own for the field's response): 28 s on 16 vCPUs (Intel Xeon).", "Together these used 36 vCPU-minutes."]}}